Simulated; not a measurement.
{"formula": "MgFe2O4", "space_group": "Imma", "property": "the optical frequencies, with the atoms that move in each", "method": {"name": "lattice dynamics at Γ, starting from the crystal as relaxed in vdW-DF2", "program": "VASP 6.6.1", "run_in": "vdW-DF2", "as_run": ["VASP calculated the vibrations at Γ from displacements in vdW-DF2, for the relaxed crystal, in its magnetic order."], "in_general": "The harmonic frequencies at the zone centre of the primitive cell are calculated in the ground state's own method and magnetic order, for a metal or an insulator. They leave out the longitudinal shift, anharmonicity and the rest of the zone, so they can't show that a crystal is stable. Against 15 or more crystals' measurements, r²SCAN's and HSE06's highest frequency was typically 2 or 3% off, more if soft. Our DFT code gives the force constants, or VASP the forces on displaced atoms, from which our own scripts take them. The scripts impose the crystal's symmetry and the acoustic sum rule, and find the modes.", "caveats": ["The ground state's runs didn't search the filling of the open d or f shell, so a state of lower energy, perhaps with a gap, may have been missed.", "The real crystal is a cubic spinel that is mostly inverse, with Mg and Fe mixed on the octahedral sites. This is an ordered model of the wholly inverse one, in Imma, whose a and b axes lie at 45° to the cube's."]}, "notes": ["VASP calculated the vibrations at Γ from displacements in vdW-DF2, for the relaxed crystal, in its magnetic order."], "values": {"lowest_optical_vibration_at_Γ_in_cm⁻¹": 87, "highest_vibration_at_Γ_without_the_longitudinal_shift_in_cm⁻¹": 584}, "structure": {"cell": {"a": 6.015, "b": 6.075, "c": 8.458}, "sites": [["Mg", "4a", 0, 0, 0], ["Fe", "4c", 0.25, 0.25, 0.25], ["Fe", "4e", 0, 0.25, 0.6212], ["O", "8h", 0, 0.0106, 0.25], ["O", "8i", 0.2399, 0.25, 0.0137]], "relaxed_in": "vdW-DF2", "starting_structure": "a guess, made by putting its elements into the structure of NiFe2O4 from the Materials Project"}, "notes_on_the_results": {"notes": ["Optical vibrations at Γ in cm⁻¹, each with the element that has the largest share of its kinetic energy: 87 (94% Fe), 110 (78% Fe), 167 (88% Fe), 173 (56% Mg), 195 (78% Fe), 196 (77% Fe), 197 (76% Fe), 208 (73% Fe), 228 (46% Fe), 243 (100% O), 247 (66% Fe), 247 (56% Mg), 254 (73% O), 272 (100% O), 283 (100% O), 297 (100% O), 315 (100% O), 331 (55% O), 332 (51% O), 348 (64% O), 358 (63% O), 365 (59% Mg), 370 (49% O), 386 (47% Fe), 397 (55% Mg), 405 (84% O), 414 (80% O), 414 (81% O), 440 (63% Mg), 447 (96% O), 460 (77% O), 470 (86% O), 476 (86% O), 479 (88% O), 494 (95% O), 500 (96% O), 504 (96% O), 578 (100% O), 584 (99% O).", "Each element's frequency in cm⁻¹, if one of its atoms moved in every primitive cell, all in step, with the other atoms held, as a root mean square over sites and directions: Mg 326, Fe 245 and O 396. The root mean square of all the frequencies at Γ, with the three acoustic ones as zero, is 350 cm⁻¹."]}, "run_times": {"this_calculation": ["VASP, vdW-DF2 forces in one displaced cell for Γ phonons, 15 runs (14 atoms, 8×8×8 k-mesh, spin-polarised): 20 to 82 min each on 16 vCPUs, summing to 12 h."]}}